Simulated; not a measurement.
{"formula": "K2MgCr2O8·2H2O", "space_group": "P-1", "property": "relaxed structure and formation energy", "method": {"name": "r²SCAN", "program": "dft", "known_error": "On oxides and halides in our tests, it missed measured formation enthalpies by 0.07 eV per atom and volumes by 1% on average. Its competing phases and elements may have used one too. Put on one zero, their energies agreed within 0.13 meV per atom in nine of ten, but about one magnetic run in fifty ended in another state."}, "notes": ["The hull is built from a list of measured and predicted phases of these elements, in the same method. Most of those were relaxed by a learned potential and then loosely by DFT, which in a few left the potential's cell as it was.", "In our tests the cohesive energies of 22 transition metals missed by 0.4 eV per atom on average, and a compound carries its elements' errors in proportion.", "The formation energy leaves out zero-point energy, which matters with so much hydrogen.", "A label such as O1 counts that element's sites, in the structure's order.", "Our list of phases has no other structure of this formula, so none was compared.", "In a chromate or an alkali metal's vanadate, the gap in r²SCAN can be too wide, as four were by 15 to 23% in our tests."], "structure": {"cell": {"a": 5.648, "b": 6.416, "c": 7.514, "alpha": 110.78, "beta": 95.21, "gamma": 109.91}, "sites": [["K", "2i", 0.3413, 0.7039, 0.2399], ["Mg", "1a", 0, 0, 0], ["Cr", "2i", 0.3304, 0.6608, 0.7643], ["O", "2i", 0.0462, 0.9867, 0.2695], ["O", "2i", 0.1166, 0.7104, 0.893], ["O", "2i", 0.228, 0.366, 0.6302], ["O", "2i", 0.3652, 0.8064, 0.6268], ["O", "2i", 0.3889, 0.2511, 0.0832], ["H", "2i", 0.0741, 0.1404, 0.6994], ["H", "2i", 0.1108, 0.1375, 0.3896]], "relaxed_in": "r²SCAN", "before_relaxation": {"source": "a measured one from the Crystallography Open Database", "space_group": "P-1", "cell": {"a": 5.674, "b": 6.462, "c": 7.517, "alpha": 110.38, "beta": 95.24, "gamma": 109.86}, "sites": [["K", "2i", 0.3351, 0.6968, 0.2401], ["Mg", "1a", 0, 0, 0], ["Cr", "2i", 0.3329, 0.6647, 0.7659], ["O", "2i", 0.0425, 0.9887, 0.2682], ["O", "2i", 0.1187, 0.713, 0.8957], ["O", "2i", 0.2301, 0.3734, 0.6291], ["O", "2i", 0.3695, 0.8147, 0.6305], ["O", "2i", 0.3867, 0.2523, 0.0826], ["H", "2i", 0.078, 0.129, 0.727], ["H", "2i", 0.092, 0.127, 0.363]]}}, "values": {"formation_energy_eV_per_atom": -1.868, "energy_above_hull_meV_per_atom": 0, "cohesive_energy_eV_per_atom": 4.4, "band_gap_eV": 3.15, "gap_is_direct": false, "least_direct_gap_eV": 3.2, "density_g_per_cm3": 2.65, "volume_Å3_per_atom": 12.23, "magnetic_order": "none", "dimensions_of_bonding": 3, "is_polar": false, "nearest_neighbours_Å": {"O–H": 0.98, "Cr–O": 1.6, "Mg–O": 2.05, "K–O": 2.72}, "neighbours": {"K": "8 O at 2.72 to 3.03 Å [1 more O at 3.38 Å]", "Mg": "6 O (2 at 2.05, 2 at 2.10 and 2 at 2.11 Å) [MgO₆ octahedron]", "Cr": "4 O (1 at 1.60, 1 at 1.65 and 2 at 1.66 Å) [CrO₄ tetrahedron]", "O1": "2 H at 0.98 Å (106° apart), 1 Mg at 2.05 Å and 1 K at 2.82 Å", "O2 and O5": "1 Cr at 1.66 Å, 1 Mg at 2.10 to 2.11 Å and 2 K at 2.78 to 3.03 Å", "O3": "1 Cr at 1.65 Å and 1 K at 2.77 Å", "O4": "1 Cr at 1.60 Å and 2 K at 2.72 and 2.75 Å", "H1": "1 O at 0.98 Å, facing 1 O at 1.70 Å (O–H···O 169°)", "H2": "1 O at 0.98 Å, facing 1 O at 1.76 Å (O–H···O 168°)"}, "shortest_distances_of_other_pairs_Å": {"K–Cr": 3.44, "Mg–Cr": 3.46, "K–Mg": 3.86}, "lowest_mixture_of_other_formulas": [{"formula": "MgCrO4·5H2O", "space_group": "P-1", "share_of_atoms": 0.442, "formation_energy_eV_per_atom": -1.406, "structure_is_from": "the Materials Project"}, {"formula": "K2CrO4", "space_group": "Pnma", "share_of_atoms": 0.368, "formation_energy_eV_per_atom": -2.149, "structure_is_from": "the Materials Project"}, {"formula": "MgCrO4", "space_group": "Cmcm", "share_of_atoms": 0.19, "formation_energy_eV_per_atom": -2.278, "structure_is_from": "the Materials Project"}], "energy_above_that_mixture_meV_per_atom": -23}, "measured": ["Measured at an unlisted temperature: a = 5.674 Å, b = 6.462 Å, c = 7.517 Å, α = 110.38°, β = 95.24° and γ = 109.86° (Fleck and Kolitsch, Zeitschrift für Kristallographie, 2003; COD 9011528). The relaxed volume is 1.6% smaller. In the measured cell, the relaxed fractional coordinates put every atom but H within 0.05 Å of its measured place, and every H within 0.25 Å. A measured place of H is often rough, above all where it was found with X-rays, which hardly see H and put it too near the atom that it is bonded to.", "Measured: density 2.59 g/cm³ (triclinic).", "Measured: volume 12.42 Å³/atom (diffraction)."], "notes_on_the_results": {"notes": ["DFT reaches this structure both by itself and after a learned potential has taken the relaxation's first steps. No distortion of lower symmetry was looked for, except any that an order of spins or orbitals brings, so the crystal may be unstable against one.", "Through its 6 O, Mg shares corners with 4 Cr. Through its 4 O, Cr shares corners with 2 Mg. That count leaves out K.", "The formation energy is relative to bcc K, hcp Mg, antiferromagnetic bcc Cr, O₂ molecules and H₂ molecules.", "The relaxed crystal is itself among the listed phases, one from the Materials Project, and the Materials Project or the COD lists a sample in its space group.", "No moments survive from a start with parallel spins.", "The band gap is indirect, from the zone-boundary point k = (0, 0, 0.5) to Γ. The least direct gap lies at a point near k = (−0.02, 0.01, 0.11). Here k is in the reciprocal axes of the conventional cell."]}, "run_times": {"relaxation_and_ground_state": ["r²SCAN single point, 3 runs (19 atoms): from 11 s (48 k-points, spin-polarised) to 12 s (210 k-points) on 16 vCPUs (AMD EPYC), summing to 34 s.", "r²SCAN relaxation, 2 runs (19 atoms, 7 steps): 6 s (36 k-points) and 8 s (48 k-points) on 16 vCPUs (AMD EPYC).", "r²SCAN single point with band energies, 2 runs (19 atoms, 48 k-points): 8 s (bands at 44 k-points) and 12 s (bands at 154 k-points) on 16 vCPUs (AMD EPYC).", "Together these used 18 vCPU-minutes."]}}